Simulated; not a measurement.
{"formula": "SrCa2O3", "space_group": "P-3m1", "property": "Seebeck coefficient against doping and temperature", "of": {"carriers": "holes"}, "method": {"name": "Boltzmann equation at a constant relaxation time, on HSE06's bands with spin–orbit coupling, as our own script fitted them to its levels and r²SCAN's", "program": "The DFT code and BoltzTraP2 26.3.1", "known_error": "In our only tests with gaps over 1 eV in r²SCAN, on three oxides and TiCoSb, whose gaps reach 2.2 eV, it fell short of all 14 measured coefficients, typically by a third. Our checks add no k-points between the lines that a note describes, so a value can occasionally be off by several times what they show, above all where many bands cross near an edge, as in a supercell."}, "notes": ["Each mass is that of one parabolic band with as many holes and the same conductivity or Seebeck coefficient.", "The values without an axis are for grains of all orientations side by side.", "While one sign of carrier conducts, the coefficient depends on how the relaxation time changes with energy, and not on its length. The second set of values has scattering in proportion to the density of states, which in doped crystals missed measurements by more, nearly always falling short, and sometimes had the wrong sign.", "Doping only moves the Fermi level in the static crystal's bands, which is crude at 10²¹ per cm³. Phonon drag and polarons are left out, and whether the crystal can be so doped or so heated isn't calculated.", "The remaining notes are on the crystal's structure and ground state.", "The gap in r²SCAN is typically 20 to 30% too narrow, by our tests."], "caution": "Some of these results are doubtful; see the notes after them.", "structure": {"cell": {"a": 3.474, "c": 8.536}, "sites": [["Sr", "1a", 0, 0, 0], ["Ca", "2d", "1/3", "2/3", 0.3401], ["O", "1b", 0, 0, 0.5], ["O", "2d", "1/3", "2/3", 0.8198]], "relaxed_in": "r²SCAN", "starting_structure": "a calculated one from the Open Quantum Materials Database"}, "values": {"net_doping_per_cm3": [1e+18, 1e+19, 1e+20, 1e+21], "seebeck_coefficient_microvolt_per_K": {"300 K": [643, 446, 259, 110], "600 K": [759, 561, 365, 185], "900 K": [824, 626, 428, 239]}, "seebeck_coefficient_with_scattering_by_density_of_states_microvolt_per_K": {"300 K": [535, 340, 172, 64], "600 K": [667, 469, 277, 112], "900 K": [733, 535, 339, 155]}, "seebeck_coefficient_by_axis_microvolt_per_K": {"a": {"300 K": [647, 450, 260, 112], "600 K": [762, 564, 368, 187], "900 K": [826, 627, 430, 240]}, "c": {"300 K": [635, 438, 255, null], "600 K": [754, 556, 360, null], "900 K": [null, null, null, null]}}, "conductivity_over_relaxation_time_1e18_per_ohm_m_s": {"300 K": [0.017, 0.17, 1.6, 17], "600 K": [0.016, 0.16, 1.6, 16], "900 K": [0.015, 0.15, 1.5, 14]}, "conductivity_over_relaxation_time_by_axis_1e18_per_ohm_m_s": {"a": {"300 K": [0.016, 0.16, 1.7, 17], "600 K": [0.016, 0.16, 1.6, 16], "900 K": [0.015, 0.15, 1.5, 14]}, "c": {"300 K": [0.017, 0.17, 1.6, 17], "600 K": [0.016, 0.16, 1.6, null], "900 K": [null, null, null, null]}}, "fermi_level_below_the_valence_band_top_eV": {"300 K": [-0.11, -0.05, 0.01, 0.12], "600 K": [-0.3, -0.18, -0.06, 0.09], "900 K": [-0.52, -0.34, -0.16, 0.04]}, "conductivity_mass_in_electron_masses": {"300 K": [1.7, 1.7, 1.7, 1.7], "600 K": [1.7, 1.7, 1.7, 1.8], "900 K": [1.9, 1.9, 1.9, 2.0]}, "seebeck_mass_in_electron_masses": {"300 K": [3.2, 3.2, 3.4, 4.1], "600 K": [3.9, 3.9, 4.0, 4.2], "900 K": [4.3, 4.3, 4.3, 4.5]}, "highest_power_factor_over_relaxation_time_1e10_W_per_m_K2_s": {"300 K": 21, "600 K": 54, "900 K": 80}, "doping_at_that_power_factor_per_cm3": {"300 K": 1e+21, "600 K": 1e+21, "900 K": 1e+21}, "seebeck_coefficient_at_that_power_factor_microvolt_per_K": {"300 K": 110, "600 K": 185, "900 K": 239}, "gap_of_these_bands_eV": 4.99}, "ground_state": {"method": "r²SCAN", "program": "dft", "energy_above_hull_meV_per_atom": 25, "magnetic_order": "none"}, "notes_on_the_results": {"notes": ["The bands are r²SCAN's, corrected by a fit to HSE06's own levels at 61 k-points. Near the edges the fit misses a point that is left out of it by about 2 meV, on average.", "The bands have a gap of 4.99 eV, against a gap of 3.94 eV in r²SCAN with spin–orbit coupling.", "Within 0.3 eV of their top, the valence bands have maxima at Γ (one valley), at Γ (one valley, 0.02 eV lower), at Γ (one valley, 0.07 eV lower) and at a point near k = (0.07, 0.07, 0.5) (one valley, 0.28 eV lower). Here k is in the reciprocal axes of the conventional cell. Valleys with a barrier of under 15 meV between them count as one. Where two bands cross, the interpolation can make the crossing look like a valley.", "The sums count the calculated bands' states within 1.2 eV of the band edges, with BoltzTraP2's limit on the Fermi function's argument (fd._FD_XMAX) set to 60. For the second set, our script finds the mean squared velocity at each energy in bins of 0.005 meV, on up to eight randomly shifted k-meshes.", "BoltzTraP2 interpolated the bands from 463 k-points that symmetry leaves distinct, and misses further points near the edges by about 2 meV. The crystal's lattice planes lie up to 8.5 Å apart, so each k-point near a band edge was put on a line of 20 across the zone, at right angles to those planes. As a check, the sums were repeated with lines of half as many, and with a Fourier series that is smoother from one line to the next, each time with other random shifts. That changes the given tables of Seebeck coefficients and conductivities by 5% or less, with a coefficient's size taken as at least 86 μV/K and at most 500. Any that it changes by over 5%, or doesn't give, is null, as is an axis's coefficient wherever its conductivity is. So is any mass or power factor that rests on one, or itself changes by over 10%, or whose best doping isn't settled.", "The highest power factor is sought among the dopings of 10¹⁷ to 10²¹ per cm³ that give the coefficient the carriers' own sign, and leave the Fermi level within 0.5 eV of the gap. At 300, 600 and 900 K it is still rising at one of those limits."]}, "run_times": {"this_property": ["r²SCAN+SOC single point with band energies, 4 runs (6 atoms, 144 k-points): from 8 s (bands at 60 k-points) to 15 s (bands at 173 k-points) on 16 vCPUs, summing to 49 s.", "r²SCAN+SOC single point with band energies, 2 runs (6 atoms, 144 k-points): 10 s (bands at 6 k-points) and 12 s (bands at 13 k-points) on 4 vCPUs (AMD EPYC).", "Gaussian-process model of a hybrid's correction to the bands, 3 runs: 1 to 2 s each on 4 vCPUs (Intel Xeon), summing to 4 s.", "HSE06+SOC single point with band energies, 2 runs (6 atoms, 81 k-points, light settings): 39 s (bands at 20 k-points) and 42 s (bands at 28 k-points) on 16 vCPUs (AMD EPYC).", "BoltzTraP2, band interpolation and Boltzmann transport, 3 runs (6 atoms, 8 bands): from 16 s to 29 s (both of those: 463 irreducible k-points) on 4 vCPUs (AMD EPYC), summing to 62 s.", "BoltzTraP2, band interpolation and search for valleys (6 atoms, 8 bands, 124 irreducible k-points): 4 s on 4 vCPUs (AMD EPYC).", "Together these used 41 vCPU-minutes."]}}